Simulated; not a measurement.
{"formula": "Na2HfGeTe4", "space_group": "P2/m", "property": "effective masses", "method": {"name": "r²SCAN+rVV10 without spin–orbit coupling or phonons, as the bare bands' conductivity masses, averaged over each edge's carriers at 300 K", "program": "The DFT code and BoltzTraP2 26.3.1"}, "notes": ["A carrier's mass is the harmonic mean over directions.", "The distance to the next band is the least at one k-point, among the states within 0.1 eV of the edge.", "Spin–orbit coupling on its heavy atoms can change the masses markedly.", "Coordinates of k are in the reciprocal axes of the conventional cell."], "caution": "Some of these results are doubtful; see the notes after them.", "values": {"electron_mass_mₑ": 0.44, "electron_masses_by_direction_mₑ": {"along b": 0.18, "at 2° from [101]": 0.85, "along [10−1]": 21}, "electron_density_of_states_mass_mₑ": 1.2, "effective_density_of_conduction_states_at_300_K_per_cm3": 3.2e+19, "conduction_bottom_at": "zone-boundary point k = (0.5, 0, −0.5)", "distance_to_the_next_conduction_band_eV": 1.02, "hole_mass_mₑ": 0.31, "hole_masses_by_direction_mₑ": {"along a": 0.14, "along b": 0.57, "normal to the ab plane": 1.2}, "hole_density_of_states_mass_mₑ": 0.44, "effective_density_of_valence_states_at_300_K_per_cm3": 7.3e+18, "valence_top_at": "zone-boundary point k = (0, 0.5, 0)", "distance_to_the_next_valence_band_eV": 0.37}, "structure": {"cell": {"a": 7.395, "b": 4.206, "c": 7.691, "beta": 107.63}, "sites": [["Na", "1a", 0, 0, 0], ["Na", "1e", 0.5, 0.5, 0], ["Hf", "1f", 0, 0.5, 0.5], ["Ge", "1g", 0.5, 0, 0.5], ["Te", "2m", 0.2357, 0, 0.7187], ["Te", "2n", 0.2512, 0.5, 0.2791]], "relaxed_in": "r²SCAN+rVV10", "starting_structure": "a calculated one from the Alexandria database"}, "ground_state": {"method": "r²SCAN+rVV10", "program": "dft", "energy_above_hull_meV_per_atom": 22, "magnetic_order": "none"}, "notes_on_the_results": {"notes": ["The gap of these bands, 0.39 eV, is well under HSE06's with spin–orbit coupling, 0.66, so a light band's mass is probably too light.", "The remaining notes are on the crystal's structure and ground state.", "In r²SCAN+rVV10, a gap as narrow as this crystal's is often half the real one, or less."], "on_the_method": {"known_error": "These bands' gap is far from HSE06's, which our tests don't cover, and a light band's mass can then be off by a factor of two or more."}}, "run_times": {"this_property": ["r²SCAN+rVV10 single point with band energies, 5 runs (8 atoms, 96 k-points): from 9 s (bands at 256 k-points) to 18 s (bands at 320 k-points) on 16 vCPUs, summing to 67 s.", "BoltzTraP2, band interpolation and Boltzmann transport (8 atoms, 3 bands, 579 irreducible k-points): 7 s on 4 vCPUs (AMD EPYC).", "Together these used 18 vCPU-minutes."]}}